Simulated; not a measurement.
{"formula": "HfCo2Ir", "space_group": "P4/mmm", "property": "magnetic ordering temperature, exchange couplings and magnons", "method": {"name": "r²SCAN linear response, with a classical Monte Carlo", "program": "The DFT code and UppASD 6.0.2"}, "notes": ["The spins are turned slightly, with all the electrons free to relax, and the energy is mapped on E = −Σ J e·e over pairs of unit vectors, so a positive J favours parallel spins.", "The Curie–Weiss temperature is much rougher than an ordering temperature, and can have the wrong sign where couplings compete.", "A coupling's neighbours are the number of such pairs that an atom of its first site has, on average.", "The values leave out spin–orbit coupling.", "The remaining notes are on the crystal's structure and ground state.", "r²SCAN puts the magnetic metals Cr, Fe and Co too low in energy beside many of their compounds, so one that has been made can seem unstable, most of all where that element is among its competing phases.", "r²SCAN can give a metal moments that are too large, or that the real one lacks, and can choose the wrong order."], "caution": "Some of these results are doubtful; see the notes after them.", "structure": {"cell": {"a": 3.743, "c": 4.006}, "sites": [["Hf", "1a", 0, 0, 0], ["Co", "2e", 0, 0.5, 0.5], ["Ir", "1c", 0.5, 0.5, 0]], "relaxed_in": "r²SCAN", "starting_structure": "a calculated one from the Alexandria database"}, "values": {"neel_temperature_K": 771, "mean_field_temperature_K": 1010, "curie_weiss_temperature_K": 785, "model_keeps_the_order": true, "magnon_bandwidth_meV": 570, "fastest_magnon_speed_km_per_s": 52, "mean_spins_with_what_they_induce_μB": {"Co": 1.29}, "chief_couplings": [{"pair": "Co–Co", "distance_Å": 2.65, "neighbours": 4, "spins": "parallel", "J_meV": 39.1}, {"pair": "Co–Co", "distance_Å": 3.74, "neighbours": 2, "spins": "parallel", "J_meV": 18.0}, {"pair": "Co–Co", "distance_Å": 3.74, "neighbours": 2, "spins": "parallel", "J_meV": 12.0}, {"pair": "Co–Co", "distance_Å": 4.01, "neighbours": 2, "spins": "opposed", "J_meV": 3.4}, {"pair": "Co–Co", "distance_Å": 4.8, "neighbours": 8, "spins": "opposed", "J_meV": 1.5}, {"pair": "Co–Co", "distance_Å": 5.48, "neighbours": 4, "spins": "opposed", "J_meV": -9.7}, {"pair": "Co–Co", "distance_Å": 5.48, "neighbours": 4, "spins": "opposed", "J_meV": -1.6}, {"pair": "Co–Co", "distance_Å": 5.92, "neighbours": 8, "spins": "parallel", "J_meV": 1.8}]}, "ground_state": {"method": "r²SCAN", "program": "dft", "energy_above_hull_meV_per_atom": 138, "magnetic_order": "antiferromagnetic"}, "notes_on_the_results": {"notes": ["With all its spins parallel, the crystal lies 12 meV per spin above this order in r²SCAN, which is far less than in the model. So its spins don't follow the model, and none of these values can be relied on.", "In this calculation it is a metal.", "All of one atom's couplings add up to: Co +261 meV. In such a sum each counts as positive where it favours this order. The model fades them out between 12 and 24 Å, and each sum is of the faded ones, though the chief couplings are given whole. In the model, parallel spins lie 29 meV per spin above this order, with the structure held.", "In the model this order is stable against every small turn, so no spiral, canting or other order lies lower.", "The magnons are from linear spin-wave theory without anisotropy. The long waves' speed in the slowest direction couldn't be settled. The higher magnons would be broadened by the electrons' spin flips.", "The response is on a k-mesh of 1,014 points, with a smearing of 0.1 eV.", "A metal's distant couplings converge slowly. In our test on 142 metals of up to 16 atoms, by the force theorem, a k-mesh 1.5 times as fine, with the couplings faded out by 36 Å, changed the mean-field temperature by a median 1%. It changed those stiffnesses and magnon speeds that we would give as values by a median 3%, and one in ten by over 14%, and it reversed the order's stability against small turns in 9 of the metals."]}, "run_times": {"this_property": ["r²SCAN single point (8 atoms, 128 k-points, spin-polarised, light settings): 15 s on 4 vCPUs (Intel Xeon).", "r²SCAN single point with exchange couplings (8 atoms, 1,014 k-points, spin-polarised): 17 min on 8 vCPUs (Intel Xeon).", "UppASD, classical Heisenberg Monte Carlo temperature scan with the model's ground state and spin waves (4 spins and 4,044 couplings per cell, supercells of some thousands of spins): 9.1 min on 4 vCPUs (Intel Xeon).", "Together these used 2.9 vCPU-hours."]}}